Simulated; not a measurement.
{"material": "Pm-3m FeNi₃(100) on P4/nmm ZrS(001)", "family": "joints between two conductors", "design": {"substrate": "ZrS", "film": "FeNi3", "fit": 1}, "method": "One abrupt interface between two stoichiometric slabs in vacuum, at 0 K, with the film strained to the substrate. Each crystal was relaxed beforehand in r²SCAN+rVV10 in VASP. The learned potential PET-MAD ranked its faces and endings, and with D3 chose the arrangement, and but for a ferromagnet set the film's thinning and inner displacements and each slab's far face, which DFT holds as they are. r²SCAN+rVV10 in our DFT code (PAW, 480 eV, dipole correction) relaxed up to 6 Å on each side of the interface, and the same atoms of each slab alone, for up to three pairs of endings. The values are those of the pair with the highest work of separation less what its two cuts cost in the potential.", "check_against_measurements": {"summary": "The works were compared with published values for 30 pairs. The 6 pairs of solid elements, whose values rest on estimated surface energies, were 0.27 J/m² off (root mean square), but the 24 of a metal on a carbide, nitride or boride, mostly measured as liquid drops and then raised by 28% (the median by which the solid metals' calculated surface energies exceed their liquids' measured surface tensions), were 1.3 J/m² too high on average, and their differences hardly beat predicting none (1.15 against 1.26 J/m²). The work functions of 41 faces, nearly all of elements, were 0.31 eV off, and 0.11 eV too low on average. Works between other compounds, and the distance, are unchecked. About a fifth of the library was added after this comparison: most of its magnets, ordered alloys and semimetals, every crystal of over 24 atoms, and those with Pr, Nd or a noble gas.", "properties": {"work of separation": {"bar": "missed, with an error in a change of 1.18 J/m², against a bar of 0.45 and 1.44 for predicting no change", "least_change_taken_as_resolved": "1.45 J/m²"}, "contact potential": {"bar": "missed, with an error in a change of 0.41 eV, against a bar of 0.30 and 0.82 for predicting no change", "least_change_taken_as_resolved": "0.45 eV"}}}, "known_limit": "Where a line on other endings gives only their values, their warnings weren't printed. Such an ending may have a field, charge in its bands, next to no gap or rearranged atoms, as about half of those in a test of junctions did.", "warnings": ["Nothing tests whether the two crystals would react, or whether this interface could be grown. Other faces, endings or oxygen contents can give very different values."], "substrate": {"formula": "ZrS", "space_group": "P4/nmm", "lattice_lengths_A": [3.592, 3.592, 5.526], "face": "(001)", "cells_in_the_ending": 1, "outer_planes_before_relaxing": "S, Zr at 0.6 Å, Zr at 2.7 Å", "bare_work_function_eV": 3.27}, "film": {"formula": "FeNi3", "space_group": "Pm-3m", "lattice_lengths_A": [3.505, 3.505, 3.505], "face": "(100)", "cells_in_the_ending": 1, "outer_planes_before_relaxing": "Ni₂, FeNi at 1.8 Å", "bare_work_function_eV": 4.71}, "fit": "1 cell of FeNi₃(100) on 1 of ZrS(001), with [001] along [100], in 12.9 Å² and 28 atoms; the film is strained by +2.5% and +2.5% in the plane and −2.7% along its normal", "values": {"work_of_separation_J_per_m2": 2.62, "shortest_distance_across_A": 2.36, "contact_potential_eV": 1.44}, "standard_errors": {}, "definitions": {"work_of_separation_J_per_m2": "The energy to part the interface into two relaxed slabs, with the film still strained.", "shortest_distance_across_A": "The shortest distance between an atom of the substrate and one of the film.", "contact_potential_eV": "The film's work function less the substrate's, on the bare faces that join."}, "search": ["the learned potential PET-MAD, with D3's dispersion, relaxed 32 placings of 2 pairs of endings, and has a work of separation of 2.68 J/m² for this one", "ZrS ends, before relaxing and in one cell of its face, in S, Zr at 0.6 Å, Zr at 2.7 Å", "FeNi₃ ends, before relaxing and in one cell of its face, in Ni₂, FeNi at 1.8 Å", "the potential has no spin, and was given Cr in place of Fe", "in the search, ferromagnetic FeNi₃ kept its bulk's structure throughout"], "other_endings": ["in the same DFT with FeNi₃ ending in FeNi, Ni₂ at 1.8 Å, which ranks 0.47 J/m² behind: contact potential +1.48 eV and work of separation 2.14 J/m²"], "bonding": "shortest distance across 2.36 Å (Ni–S, the film's atom first); contacts within 1.17 times their covalent radii and 0.7 Å of both atoms' shortest: Ni–S 31.0 per nm² at 2.36–2.37 Å, Ni–Zr 31.0 per nm² at 2.85–2.86 Å", "structure": {"cell_A": [[3.592, 0.0, 0.0], [0.0, 3.592, 0.0], [0.0, 0.0, 43.2]], "symbols": "S Zr Zr S S Zr Zr S S Zr Zr S Fe Ni Ni Ni Fe Ni Ni Ni Fe Ni Ni Ni Fe Ni Ni Ni", "substrate_atoms": 12, "positions_from_the_learned_potential_A": [[1.79, 3.58, 7.54], [3.59, 1.79, 8.27], [1.8, 3.58, 10.21], [0.0, 1.79, 10.92], [1.8, 0.0, 13.24], [0.0, 1.8, 13.86], [1.8, 0.0, 15.93], [0.0, 1.8, 16.55], [1.8, 3.59, 18.82], [3.59, 1.79, 19.5], [1.79, 3.58, 21.51], [3.58, 1.78, 22.15], [3.58, 1.78, 35.66], [1.78, 3.57, 35.66], [1.78, 1.78, 33.95], [3.58, 3.57, 33.95], [3.58, 1.78, 32.25], [1.78, 3.57, 32.25], [1.78, 1.78, 30.54], [3.58, 3.57, 30.54], [3.58, 1.78, 28.84], [1.78, 3.57, 28.84], [1.78, 1.78, 27.14], [3.58, 3.57, 27.14], [3.58, 1.78, 25.43], [1.78, 3.57, 25.43], [1.78, 1.78, 23.73], [3.58, 3.57, 23.73]], "relaxed_positions_A": [[1.79, 3.58, 7.54], [3.59, 1.79, 8.27], [1.8, 3.58, 10.21], [0.0, 1.79, 10.92], [1.8, 0.0, 13.24], [0.0, 1.8, 13.86], [1.8, 0.0, 15.93], [0.0, 1.8, 16.55], [1.79, 3.58, 18.83], [3.59, 1.79, 19.43], [1.79, 3.58, 21.47], [3.58, 1.78, 22.15], [3.58, 1.78, 35.64], [1.78, 3.58, 35.64], [1.78, 1.78, 33.94], [3.58, 3.58, 33.94], [3.58, 1.78, 32.23], [1.78, 3.58, 32.23], [1.78, 1.78, 30.53], [3.58, 3.58, 30.53], [3.58, 1.78, 28.82], [1.78, 3.58, 28.82], [1.78, 1.78, 27.13], [3.58, 3.58, 27.13], [3.58, 1.78, 25.44], [1.78, 3.58, 25.42], [1.78, 1.78, 23.69], [3.58, 3.58, 23.69]], "largest_force_eV_per_A": 0.035}, "run_times": ["structure search with the learned potential PET-MAD and D3 (28 atoms): 94 s on 16 vCPUs (AMD EPYC).", "r²SCAN+rVV10 relaxation of a slab in our DFT code, 5 runs (12 to 28 atoms): 26 to 260 s each on 16 vCPUs (AMD EPYC, Intel Xeon).", "r²SCAN+rVV10 single point of a slab in our DFT code, 5 runs (12 to 28 atoms): 10 to 210 s each on 16 vCPUs (AMD EPYC, Intel Xeon)."]}